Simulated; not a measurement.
{"formula": "Ba8IrPt2In", "space_group": "P2/m", "property": "relaxed structure and formation energy", "method": {"name": "r²SCAN", "program": "our DFT code", "known_error": "On alloys and other crystals with few anions or none in our tests, it missed measured formation enthalpies by 0.05 eV per atom and volumes by 1.5% on average. Its competing phases and elements may have used any of our builds. Put on one zero, their energies agreed within 0.13 meV per atom in nine of ten, but about one magnetic run in fifty ended in another state."}, "notes": ["A learned potential took the relaxation's first steps, and DFT finished it. No distortion of lower symmetry was looked for, except any that an order of spins or orbitals brings, so the crystal may be unstable against one.", "The values with spin–orbit coupling rest on a further run, with no atom moved and the spins started along c. All the others leave it out. In our tests on six compounds, our DFT code and VASP differed by 0.01 eV per atom on average in the coupling's effect on the formation energy.", "The hull is built from a list of measured and predicted phases of these elements, in the same method. Most of those were relaxed by a learned potential and then loosely by DFT, which in a few left the potential's cell as it was.", "In our tests the cohesive energies of 22 transition metals missed by 0.4 eV per atom on average, and a compound carries its elements' errors in proportion.", "The states at the Fermi level are averaged over about 0.1 eV.", "A label such as Ba1 counts that element's sites, in the structure's order.", "The formation energy is relative to bcc Ba, fcc Ir, fcc Pt and tetragonal In.", "Our list of phases has no other structure of this formula, so none was compared."], "caution": "Some of these results are doubtful; see the notes after them.", "structure": {"cell": {"a": 7.549, "b": 9.703, "c": 7.599, "beta": 91.22}, "sites": [["Ba", "2m", 0.2833, 0, 0.6968], ["Ba", "2n", 0.3066, 0.5, 0.6667], ["Ba", "4o", 0.2128, 0.2206, 0.1908], ["Ir", "1a", 0, 0, 0], ["Pt", "2l", 0.5, 0.244, 0.5], ["In", "1b", 0, 0.5, 0]], "relaxed_in": "r²SCAN", "before_relaxation": {"source": "a calculated one from the Alexandria database", "space_group": "P2/m", "cell": {"a": 7.542, "b": 9.756, "c": 7.691, "beta": 90.95}, "sites": [["Ba", "2m", 0.2698, 0, 0.6824], ["Ba", "2n", 0.2931, 0.5, 0.6555], ["Ba", "4o", 0.227, 0.2225, 0.178], ["Ir", "1a", 0, 0, 0], ["Pt", "2l", 0.5, 0.2447, 0.5], ["In", "1b", 0, 0.5, 0]]}}, "values": {"formation_energy_eV_per_atom": -0.469, "energy_above_hull_meV_per_atom": 68, "cohesive_energy_eV_per_atom": 3.57, "band_gap_eV": 0.0, "states_at_fermi_level_per_eV_per_atom": 0.58, "unenhanced_sommerfeld_coefficient_mJ_per_K2_per_mol_of_atoms": 1.37, "density_g_per_cm3": 5.36, "volume_Å3_per_atom": 46.38, "magnetic_order": "ferromagnetic", "kind_of_order_is_decided_in_this_method": false, "net_moment_μB_per_formula_unit": 0.36, "formation_energy_with_spin_orbit_eV_per_atom": -0.434, "band_gap_with_spin_orbit_eV": 0.0, "dimensions_of_bonding": 3, "is_polar": false, "nearest_neighbours_Å": {"Ba–Ir": 3.03, "Ba–Pt": 3.16, "Ba–In": 3.45}, "neighbours": {"Ba1": "1 Ir at 3.18 Å and 2 Pt at 3.26 Å", "Ba2": "2 Pt at 3.16 Å, 1 In at 3.47 Å and 1 Ba at 3.91 Å", "Ba3": "1 Ir at 3.03 Å, 1 Pt at 3.17 Å and 1 In at 3.45 Å", "Ir": "6 Ba (4 at 3.03 and 2 at 3.18 Å) [octahedron]", "Pt": "6 Ba (2 at 3.16, 2 at 3.17 and 2 at 3.26 Å) [octahedron, angles 76 to 98°]", "In": "6 Ba (4 at 3.45 and 2 at 3.47 Å) [octahedron, angles 77 to 103°]"}, "lowest_mixture_of_other_formulas": [{"formula": "Ba2Pt", "space_group": "R-3m", "share_of_atoms": 0.422, "formation_energy_eV_per_atom": -0.723, "structure_is_from": "Alexandria"}, {"formula": "Ba28In11", "space_group": "Imm2", "share_of_atoms": 0.295, "formation_energy_eV_per_atom": -0.395, "structure_is_by_analogy": true}, {"formula": "Ba8Ir7", "space_group": "P-6m2", "share_of_atoms": 0.179, "formation_energy_eV_per_atom": -0.312, "structure_is_from": "our own calculations"}, {"formula": "Ba3Pt", "space_group": "R-3", "share_of_atoms": 0.104, "formation_energy_eV_per_atom": -0.579, "structure_is_from": "our own calculations"}], "energy_above_that_mixture_meV_per_atom": 68}, "notes_on_the_results": {"notes": ["The magnetic order is undecided, since no order with opposed spins was tried. DFT often gives a metal weak moments that the real one lacks, so this one's may not be real.", "Its states at the Fermi level have no value with spin–orbit coupling, since the ground state and the further runs with it and without it don't all have the same net moment, which may or may not be the coupling's doing."]}, "run_times": {"relaxation_and_ground_state": ["The learned potential PET-MAD, first guess at the structure, which DFT may not use (12 atoms): 13 s on 4 vCPUs (AMD EPYC).", "Our DFT code, r²SCAN single point, 2 runs (12 atoms): 26 s (72 k-points, light settings) and 82 s (3×3×3 k-mesh, spin-polarised) on 4 vCPUs.", "Our DFT code, r²SCAN single point, 2 runs (12 atoms, 72 k-points, spin-polarised, light settings): 18 to 19 s each on 16 vCPUs (AMD EPYC).", "Our DFT code, r²SCAN relaxation, 4 runs (12 atoms): from 43 s (160 k-points, 6 steps) to 5.2 min (72 k-points, spin-polarised, 10 steps) on 16 vCPUs, summing to 9.8 min.", "Our DFT code, r²SCAN single point with band energies (12 atoms, 160 k-points, bands at 158 k-points, spin-polarised): 1.9 min on 16 vCPUs (AMD EPYC).", "Our DFT code, r²SCAN single point with density of states (12 atoms, 32 k-points, 256-point k-mesh for the density of states, spin-polarised): 49 s on 16 vCPUs (AMD EPYC).", "Our DFT code, r²SCAN+SOC single point with density of states (12 atoms, 32 k-points, 256-point k-mesh for the density of states): 6.4 min on 16 vCPUs (Intel Xeon).", "Together these used 5.3 vCPU-hours."]}}